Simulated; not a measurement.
{"formula": "Y5ScN6", "space_group": "C2/m", "property": "doping limits", "method": {"name": "r²SCAN supercells of the charged native defects, at one k-point, corrected for their size, and set against HSE06's band edges", "program": "VASP 6.6.1, with our DFT code for the band edges and the permittivity, and pydefect 0.10.1 for the correction", "known_error": "Where two crystals' limits differed by 0.75 eV or more, the one with the lower value had reached the higher measured carrier density in 26 of 26 p-type pairs, mostly against three oxides, and 36 of 47 n-type ones, and in wide gaps the limits can be too hopeful by 0.7 eV or more."}, "notes": ["The limits are from vacancies of Y, Sc and N; interstitial Y, Sc and N; the antisites N on Y, N on Sc, Y on N and Sc on N. Net charges are in brackets, with any spin. With its electrons paired, each is taken at its usual charges, or, if it has none, at growing charges of both signs, up to one that is too great for it, and beyond 4 only as far as its ions' full charges lead. Unpaired electrons are tried where one of those states has a level for them. A listed state needn't be the defect's stable one anywhere in the gap, and at a high charge may include carriers that the host traps beside it. The supercell has 60 atoms, and its images lie 9.7 Å apart. There, at one mean-value k-point, away from Γ, VASP relaxed 130 defect structures with PBEsol, and then, with r²SCAN, each defect's best at each charge that it held. A relaxation stops, often at its first step in the second functional, once it is predicted to gain under 4 meV more in the first or 8 meV in the second, and that gain is counted. One that runs out of steps may have up to 50 meV left. The size correction (after Kumagai and Oba) uses a static permittivity of 94 to 135 by axis.", "A limit is the Fermi level at which the first of these native defects costs nothing, and says nothing of whether a dopant dissolves or is shallow."], "caution": "Some of these results are doubtful; see the notes after them.", "values": {"host_band_gap_eV": 1.07, "p_type_limit_above_valence_band_eV": 0.21, "n_type_limit_below_conduction_band_eV": -2.24, "growth_for_these_limits": "the best for each doping"}, "structure": {"cell": {"a": 5.923, "b": 10.26, "c": 5.92, "beta": 109.47}, "sites": [["Y", "2a", 0, 0, 0], ["Y", "4g", 0, 0.335, 0], ["Y", "4h", 0, 0.1669, 0.5], ["Sc", "2d", 0, 0.5, 0.5], ["N", "4i", 0.2568, 0, 0.7452], ["N", "8j", 0.2443, 0.3375, 0.7455]], "relaxed_in": "r²SCAN", "starting_structure": "a calculated one from the Alexandria database"}, "ground_state": {"method": "r²SCAN", "program": "our DFT code", "energy_above_hull_meV_per_atom": 35, "magnetic_order": "none"}, "notes_on_the_results": {"notes": ["Aligned by the mean electrostatic potential, HSE06's valence-band top lies 0.47 eV below r²SCAN's, and its conduction-band bottom 0.05 eV above r²SCAN's, whose gap is 0.55 eV with the supercell's settings. The chemical potentials are bounded by the crystal's competing phases, calculated in our DFT code with r²SCAN at 0 K, and by N₂ at 1000 K and 1 bar, with free energies from CODATA and the NIST-JANAF tables. Any lower form of its own formula is ignored. These energies put the crystal 35 meV per atom above its competing phases of other formulas, so it is taken as level with them, which narrows the chemical potentials' range or fixes them.", "p-type limit: 0.21 eV, counted from the valence-band top into the gap. With the Fermi level there, the N vacancy (3+) costs nothing. By HSE06's edges that is too near the edge to tell whether p-type doping is hindered. This is with chemical potentials, counted from the elements at 0 K, of −2.89 eV for Y, −3.33 eV for Sc and −1.03 eV for N, in equilibrium with N₂ gas at 1000 K and 1 bar, solid ScN from the Materials Project and solid YN from the Materials Project.", "In that growth, with the Fermi level at the valence-band top, the formation energies, in the order in which the donors would pin it, are −0.64 eV for the N vacancy (3+), −0.25 eV for the N vacancy (2+, spin 1/2), 2.03 eV for interstitial N (3+), 4.09 eV for Sc on N (6+), 3.91 eV for Sc on N (5+, spin 1/2), 4.81 eV for Y on N (6+), 5.00 eV for Y on N (5+, spin 1/2), 2.09 eV for interstitial N (2+, spin 1/2), 3.36 eV for interstitial Sc (3+), 4.58 eV for Sc on N (4+), 1.15 eV for the N vacancy (+), 6.09 eV for Y on N (4+), 5.19 eV for interstitial Y (3+), 2.34 eV for interstitial N (+, spin 1), 6.41 eV for N on Sc (2+), 6.89 eV for N on Sc (+, spin 1/2) and 6.94 eV for N on Y (+, spin 1/2). Where a defect costs more at a greater charge, by these energies it never takes that charge with the Fermi level in the gap. Around the N vacancy (3+), its nearest Sc (at first 2.36 Å away) moves about 0.25 Å outwards, and its 5 nearest Y (at first 2.41 to 2.49 Å away) move about 0.2 Å outwards.", "n-type limit: −2.24 eV, counted from the conduction-band bottom into the gap, and so inside the band. Only with the Fermi level there would the Sc vacancy (3−) cost nothing. This is with chemical potentials, counted from the elements at 0 K, of 0.00 eV for Y, −0.44 eV for Sc and −3.92 eV for N, in equilibrium with elemental Y, solid ScN from the Materials Project and solid YN from the Materials Project.", "In that growth, with the Fermi level at the conduction-band bottom, the formation energies, in the order in which the acceptors would pin it, are 6.73 eV for the Sc vacancy (3−), 6.80 eV for the Y vacancy (3−), 9.42 eV for interstitial N (3−), 12.69 eV for N on Sc (4−), 12.75 eV for N on Y (4−), 7.76 eV for the Sc vacancy (2−, spin 1/2), 7.83 eV for the Y vacancy (2−, spin 1/2), 12.35 eV for N on Sc (3−, spin 1/2), 12.43 eV for N on Y (3−, spin 1/2), 5.36 eV for interstitial N (−), 12.11 eV for N on Sc (2−, spin 1), 12.19 eV for N on Y (2−, spin 1), 12.16 eV for N on Y (−, spin 1/2) and 12.22 eV for N on Sc (−, spin 1/2). Where a defect costs more at a greater charge, by these energies it never takes that charge with the Fermi level in the gap. Around the Sc vacancy (3−), its 6 nearest N (at first 2.36 Å away) move about 0.25 Å outwards.", "N on Y (2+), N on Sc (4+) and N on Sc (3+) are left out, since each doesn't hold that charge here, and takes electrons from the valence band or from distant atoms. Y on N (2+), Y on N (3+), Sc on N (2+), Sc on N (3+), the N vacancy (3−), the N vacancy (−), the N vacancy (2−), interstitial N (2−), N on Y (6−), N on Y (5−), N on Sc (6−), N on Sc (5−), Y on N (2−), Y on N (−), Sc on N (2−) and Sc on N (−) are left out, since each doesn't hold that charge here, and gives electrons to the conduction band or to distant atoms. Whether a defect holds a charge was tested only in PBEsol or r²SCAN, so a state that is left out might be held with the Fermi level between r²SCAN's band edge and HSE06's. The p-type limit lies beyond r²SCAN's own band edge, so such a state could pin the Fermi level sooner. A hole or an electron in a wide orbital that is made of a band's own states is taken to move with that band's edge from r²SCAN to HSE06. The formation energies above include that change, which is 0.47 eV for N on Y (+, spin 1/2), 0.47 eV for the Y vacancy (2−, spin 1/2) and 0.47 eV for the Sc vacancy (2−, spin 1/2). Far inside a band, a charge state that wasn't calculated can form first. So may one that the defect doesn't hold at the band's edge. Such a limit can therefore be too hopeful, by up to about 1 eV.", "The remaining notes are on the crystal's structure and ground state.", "At its size, the gap in r²SCAN is typically 20 to 40% too narrow, by our tests, and can be under half the real one."]}, "run_times": {"this_property": ["Our DFT code, r²SCAN single point (12 atoms, 4×4×4 k-mesh): 7 s on 4 vCPUs (AMD EPYC).", "Our DFT code, HSE06 single point with band energies (12 atoms, 100 k-points, bands at 5 k-points): 63 s on 16 vCPUs (AMD EPYC).", "Our DFT code, r²SCAN single point with band energies (12 atoms, 5×5×5 k-mesh, bands at 4 k-points): 13 s on 4 vCPUs (AMD EPYC).", "Our DFT code, r²SCAN DFPT Γ-point phonons, permittivity and Born charges with their ground state (12 atoms, 135 k-points, 525-point k-mesh for the density and further k-points of its own for the field's response): 1.7 min on 16 vCPUs (AMD EPYC).", "pydefect, finite-size charge corrections, 166 runs: 2 to 4 s each on 4 vCPUs, summing to 6.1 min.", "Its runs, timed or not, include those on the perfect crystal, and any on an element, but not those behind its hull of competing phases."]}}